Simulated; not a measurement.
{"formula": "Ba8SbAs3Br4", "space_group": "R-3m", "property": "relaxed structure and formation energy", "method": {"name": "r²SCAN+rVV10", "program": "dft"}, "notes": ["A learned potential took the relaxation's first steps, and DFT finished it. No distortion of lower symmetry was looked for, except any that an order of spins or orbitals brings, so the crystal may be unstable against one.", "The values with spin–orbit coupling rest on a further run, with no atom moved. All the others leave it out.", "The hull is built from a list of measured and predicted phases of these elements, in the same method. Most of those were relaxed by a learned potential and then loosely by DFT, which in a few left the potential's cell as it was.", "A label such as Ba1 counts that element's sites, in the structure's order.", "The formation energy is relative to bcc Ba, rhombohedral Sb, grey As and solid Br₂.", "Our list of phases has no other structure of this formula, so none was compared.", "The gap in r²SCAN+rVV10 is typically 20 to 30% too narrow, by our tests.", "With spin–orbit coupling a gap in r²SCAN+rVV10 is usually too narrow, so it needn't be nearer the real one than the gap without."], "caution": "Some of these results are doubtful; see the notes after them.", "values": {"formation_energy_eV_per_atom": -1.86, "energy_above_hull_meV_per_atom": 14, "cohesive_energy_eV_per_atom": 4.09, "band_gap_eV": 1.21, "density_g_per_cm3": 4.7, "volume_Å3_per_atom": 38.99, "magnetic_order": "none", "formation_energy_with_spin_orbit_eV_per_atom": -1.86, "band_gap_with_spin_orbit_eV": 1.1, "dimensions_of_bonding": 3, "is_polar": false, "nearest_neighbours_Å": {"Ba–As": 3.25, "Ba–Sb": 3.35, "Ba–Br": 3.45}, "neighbours": {"Ba1": "3 As at 3.27 Å and 3 Br at 3.52 Å [BaAs₃Br₃ octahedron, angles 86 to 95°]", "Ba2": "2 As at 3.25 Å, 1 Sb at 3.35 Å and 3 Br (1 at 3.45 and 2 at 3.54 Å)", "Sb": "6 Ba at 3.35 Å [octahedron, angles 85 to 95°]", "As": "6 Ba (4 at 3.25 and 2 at 3.27 Å)", "Br1": "6 Ba at 3.45 Å", "Br2": "6 Ba (2 at 3.52 and 4 at 3.54 Å)"}, "lowest_mixture_of_other_formulas": [{"formula": "Ba2AsBr", "space_group": "R-3m", "share_of_atoms": 0.75, "formation_energy_eV_per_atom": -1.892, "structure_is_from": "OQMD"}, {"formula": "Ba5Sb3Br", "space_group": "P6_3/mcm", "share_of_atoms": 0.188, "formation_energy_eV_per_atom": -1.577, "structure_is_by_analogy": true}, {"formula": "BaBr2", "space_group": "Pnma", "share_of_atoms": 0.062, "formation_energy_eV_per_atom": -2.556, "structure_is_from": "the Materials Project"}], "energy_above_that_mixture_meV_per_atom": 14}, "structure": {"cell": {"a": 9.641, "c": 23.248}, "sites": [["Ba", "6c", 0, 0, 0.2597], ["Ba", "18h", 0.1622, 0.8378, 0.5918], ["Sb", "3a", 0, 0, 0], ["As", "9e", 0.5, 0, 0], ["Br", "3b", 0, 0, 0.5], ["Br", "9d", 0.5, 0, 0.5]], "relaxed_in": "r²SCAN+rVV10", "before_relaxation": {"source": "a calculated one from the Alexandria database", "space_group": "R-3m", "cell": {"a": 9.71, "c": 24.029}, "sites": [["Ba", "6c", 0, 0, 0.2611], ["Ba", "18h", 0.1617, 0.8383, 0.5929], ["Sb", "3a", 0, 0, 0], ["As", "9e", 0.5, 0, 0], ["Br", "3b", 0, 0, 0.5], ["Br", "9d", 0.5, 0, 0.5]]}}, "notes_on_the_results": {"notes": ["Through its 3 As and 3 Br, Ba1 shares edges with 12 Ba, and corners with 6 Ba (Ba–As/Br–Ba 180°). Through its 2 As and 3 Br, Ba2 shares edges with 8 Ba, and corners with 9 Ba (Ba–As/Br–Ba 88 to 180°). That count leaves out Sb.", "No moments survive from a start with parallel spins.", "Whether the band gap is direct is left open, since the calculated cell is nearly 4 copies of a smaller one, whose bands it folds together."], "on_the_method": {"known_error": "On compounds with a large volume per atom in our tests, it missed measured formation enthalpies by 0.06 eV per atom and volumes by 1.7% on average. Its competing phases and elements may have used any of our builds. Put on one zero, their energies agreed within 0.13 meV per atom in nine of ten, but about one magnetic run in fifty ended in another state."}}, "run_times": {"relaxation_and_ground_state": ["The learned potential PET-MAD, first guess at the structure, which DFT may not use (16 atoms): 13 s on 4 vCPUs (AMD EPYC).", "r²SCAN+rVV10 single point, 2 runs (16 atoms): 19 s (2×2×2 k-mesh) and 21 s (16 k-points, spin-polarised) on 4 vCPUs (Intel Xeon).", "r²SCAN+rVV10 relaxation, 2 runs (16 atoms): 10 s (4×4×4 k-mesh, 2 steps) and 16 s (16 k-points, 6 steps) on 16 vCPUs (Intel Xeon).", "r²SCAN+rVV10 single point with band energies (16 atoms, 16 k-points, bands at 27 k-points): 13 s on 16 vCPUs (Intel Xeon).", "r²SCAN+rVV10 single point with band energies (16 atoms, 16 k-points, bands at 4 k-points): 22 s on 4 vCPUs (Intel Xeon).", "r²SCAN+rVV10+SOC single point with band energies, 2 runs (16 atoms, 2×2×2 k-mesh): 18 s (bands at 8 k-points) and 29 s (with a search for the band edges over many further k-points) on 16 vCPUs (Intel Xeon).", "Together these used 28 vCPU-minutes."]}}